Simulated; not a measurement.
{"formula": "Dy3InN", "space_group": "Pm-3m", "property": "orbital make-up of the electronic states", "method": {"name": "r²SCAN, with Löwdin's projections of the states", "program": "our DFT code", "known_error": "In our tests on 61 crystals, our DFT code and VASP agreed within 0.05 eV on a centre and 1 point on a share nine times in ten, but another choice of orbitals often changes a share by 10 to 60% of itself, and typically moves a centre by 0.1 eV, or by 0.3 for an early metal's d and 0.7 for a metal's p."}, "notes": ["Our DFT code projects the states on free atoms' orbitals, made orthogonal by Löwdin's method, and our own script averages over energy, so counts and shares are approximate.", "A shell's centre is the mean energy of the middle 80% of its filled states, over all its element's atoms, and its marks are the means around their 10% and 90% points. Its count includes its share of the bonds, so a formally empty shell has one too.", "What a shell has below the lowest energy that is counted, as in the 2s bands of N, O and F, is left out, so its count can be short.", "Energies are from the Fermi level, and states are counted down to −12 eV, or −17 for In 5s. A shell may have gaps between its marks, so its centre is a mean and needn't be a level. Weight in a distant band can pull a mark far out, and the centre too.", "Densities of states are of both spins, and are converged to about 5%, except beside narrow peaks and in dips. Those at the Fermi level are averaged over about 0.1 eV, so beside a steep edge they take in its tail.", "The rest of the states lies in shells that aren't named, such as most elements' outer s, or in no orbital, as between the atoms. Most metals' empty p shells aren't projected on, so their neighbours' counts and shares take in part of that weight.", "The d shell of Dy is wide enough to take in part of the neighbours' states, so its weight in the filled states and at the Fermi level can be too high.", "These states are calculated without spin–orbit coupling, which would split In 5p.", "The remaining notes are on the crystal's structure and ground state.", "Dy is calculated as trivalent, with its 4f electrons held in the core, so their moment and levels are left out. Its PAW file is pslibrary's, regenerated with an added f projector that was set by agreement with VASP."], "values": {"filled_shells": {"Dy 5d": {"electrons_per_atom": 1.9, "centre_eV": -2.4, "lower_mark_eV": -5.3, "upper_mark_eV": -0.4}, "In 5s": {"electrons_per_atom": 1.1, "centre_eV": -6.05, "lower_mark_eV": -6.7, "upper_mark_eV": -4.5}, "In 5p": {"electrons_per_atom": 2.5, "centre_eV": -1.89, "lower_mark_eV": -3.4, "upper_mark_eV": -1.2}, "N 2p": {"electrons_per_atom": 4.1, "centre_eV": -3.96, "lower_mark_eV": -5.1, "upper_mark_eV": -2.8}}, "states_at_the_fermi_level_per_eV_per_atom": 0.36, "mean_states_per_eV_per_atom_in_ranges_from_the_fermi_level": {"−1.5 to 0 eV": 0.44, "−0.3 to 0 eV": 0.34, "0 to 0.3 eV": 0.4, "0 to 1.5 eV": 0.72}, "shares_at_the_fermi_level_percent": {"Dy 5d": 94, "N 2p": 2, "In 5p": 1, "the rest": 3}, "states_at_the_fermi_level_per_eV_per_atom_of_its_element": {"Dy 5d": 0.57, "In 5s": 0.001, "In 5p": 0.011, "N 2p": 0.033}}, "structure": {"cell": {"a": 4.791}, "sites": [["Dy", "3c", 0, 0.5, 0.5], ["In", "1a", 0, 0, 0], ["N", "1b", 0.5, 0.5, 0.5]], "relaxed_in": "r²SCAN", "starting_structure": "a measured one from the Crystallography Open Database"}, "ground_state": {"method": "r²SCAN", "program": "our DFT code", "energy_above_hull_meV_per_atom": 0, "magnetic_order_without_4f_moments": "none"}, "notes_on_the_results": {"notes": ["Within 1.5 eV of the Fermi level the density of states, per eV and atom and averaged over about 0.1 eV, is highest (2.15) at the upper end of that range. Within 1.5 eV of the Fermi level it is lowest (0.073) at −0.90 eV."]}, "run_times": {"this_property": ["Our DFT code, r²SCAN single point with density of states (5 atoms, 8×8×8 k-mesh, 14×14×14 k-mesh for the density of states): 14 s on 4 vCPUs (AMD EPYC)."]}}